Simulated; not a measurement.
{"formula": "YRh2Al", "space_group": "Fm-3m", "property": "plasma frequency and Fermi velocity", "method": {"name": "r²SCAN", "program": "The DFT code and BoltzTraP2 26.3.1", "known_error": "In our tests on 28 metals, its plasma frequencies missed the measured ones by 13% in the median and were mostly too high, most of all in the magnets Fe and FeSn, at 1.7 and 2.6 times the measured."}, "notes": ["BoltzTraP2 interpolated the bands from 1661 irreducible k-points. The sums over the Fermi surface are at 300 K, without spin–orbit coupling. The plasma frequency is Drude's, unscreened. All electrons are taken to have one mean free path λ, which isn't calculated. Correlations that make electrons heavier are left out."], "values": {"plasma_frequency_eV": 2.66, "rms_fermi_velocity_1e5_m_per_s": 5.13, "resistivity_times_mean_free_path_1e-16_ohm_m2": 38.8}, "structure": {"cell": {"a": 6.418}, "sites": [["Y", "4a", 0, 0, 0], ["Rh", "8c", 0.25, 0.25, 0.25], ["Al", "4b", 0.5, 0.5, 0.5]], "relaxed_in": "r²SCAN", "starting_structure": "a calculated one from the Open Quantum Materials Database"}, "ground_state": {"method": "r²SCAN", "program": "dft", "energy_above_hull_meV_per_atom": 97, "magnetic_order": "none"}, "notes_on_the_results": {"notes": ["On their own k-mesh, these sums have 0.17 states per eV and atom at the Fermi level."]}, "run_times": {"this_property": ["r²SCAN single point with band energies, 8 runs (4 atoms, 9×9×9 k-mesh): from 7 s (bands at 47 k-points) to 16 s (bands at 320 k-points) on 4 vCPUs, summing to 82 s.", "r²SCAN single point with band energies (4 atoms, 9×9×9 k-mesh, bands at 1,661 k-points): 15 s on 16 vCPUs (Intel Xeon).", "BoltzTraP2, band interpolation and Boltzmann transport, 5 runs (4 atoms, 3 bands): from 9 s (47 irreducible k-points) to 50 s (1,661 irreducible k-points) on 4 vCPUs (AMD EPYC), summing to 95 s.", "Together these used 16 vCPU-minutes."]}}